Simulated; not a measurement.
{"formula": "Sc2HfAu3", "space_group": "Cmmm", "property": "optical response and colour of a metal", "method": {"name": "r²SCAN", "program": "dft", "known_error": "In our tests on 21 metals, its reflectance near 633 nm missed the measured one by 4 percentage points in the median, but by 19 to 28 in copper, TiN and AuAl₂, and in an earlier test by 38 in VN."}, "notes": ["The spectrum is that of independent particles, without local fields or spin–orbit coupling. The free electrons' damping isn't calculated, but taken as 0.1 eV. The transitions between bands are smeared by 0.1 eV, and their lifetimes, which would smooth peaks and dips, are left out.", "A reflectance is a flat surface's at normal incidence, and the colour is that of its mirror reflection in daylight. They and ε are means over polarisations. The film is free-standing and has that mean ε, and the sunlight is AM1.5G. The sphere is far smaller than the wavelength, and a value for a range is a mean over photon energy. The dip is the lowest clear local minimum from 390 to 750 nm, and its place is only rough.", "r²SCAN puts the filled d bands of Au too high, so any transitions from them begin too low, in a true metal by some tenths of an eV.", "The lowest plasmon is taken as the first energy at which ε₁ rises through zero with an ε₂ under 2, or under 5 if that zero is sharp. The strongest peak of energy loss can lie far higher. Over 8 eV ε₁ often grazes zero, so the plasmon can be many eV wide, and another zero could have counted. Its energy hasn't been tested against measurement."], "values": {"unscreened_plasma_energy_of_free_electrons_eV": 5.15, "least_unscreened_plasma_energy_over_polarisations_eV": 4.86, "polarisation_of_plasmon_and_onset": "along c", "lowest_plasmon_eV": 12.23, "interband_onset_eV": null, "reflectance_percent": {"450 nm": 29, "550 nm": 34, "633 nm": 48, "650 nm": 50}, "permittivity_at_633_nm": {"ε1": -3.0, "ε2": 7.4}, "dip_in_reflectance": {"wavelength_nm": 470, "reflectance_percent": 28}, "interband_ε2": {"0.5 eV": 63, "0.75 eV": 34, "1 eV": 15, "1.25 eV": 9.6, "1.5 eV": 8.6, "2 eV": 6.8, "3 eV": 6.8, "5 eV": 7.2}, "plasmonic_quality_−ε1/ε2_at_633_nm": 0.4, "colour_CIELAB": {"L*": 67, "a*": 9, "b*": 10, "C*": 14}, "sunlight_absorbed_by_an_opaque_piece_percent": 43, "daylight_through_a_10_nm_film_percent": 53, "width_of_hyperbolic_range_eV": 0.0, "absorption_of_a_small_sphere_in_water_um2_per_um3": {"400 to 700 nm": 25, "700 to 1350 nm": 9.0}, "mean_interband_ε2_from_800_to_2500_nm": 23}, "structure": {"cell": {"a": 4.801, "b": 14.408, "c": 3.37}, "sites": [["Sc", "4i", 0, 0.3312, 0], ["Hf", "2a", 0, 0, 0], ["Au", "2c", 0.5, 0, 0.5], ["Au", "4j", 0, 0.1629, 0.5]], "relaxed_in": "r²SCAN", "starting_structure": "a calculated one from the Alexandria database"}, "ground_state": {"method": "r²SCAN", "program": "dft", "energy_above_hull_meV_per_atom": 60, "magnetic_order": "none"}, "notes_on_the_results": {"notes": ["The free electrons' plasma energy is 5.15 eV (5.0 along a, 4.9 along b and 5.5 along c). The plasmon is given for light polarised along c, where the crystal conducts best. That polarisation's ε₁ first rises through zero at 2.25 eV, but with an ε₂ of 6.2 that is too damped to count as a plasmon. The lowest zero that is sharp, or has little loss, is the plasmon at 12.23 eV.", "Up to 8 eV, the mean ε₂ of the transitions between bands has a local peak of 14 at 5.7 eV. For light polarised along c, the ε₂ of the transitions between bands is already over 1 at 0.3 eV, the lowest energy that is looked at, so no onset is given. A clear window, in which it stays under 1 just above the plasmon, is looked for only where the plasmon lies under 5 eV.", "Between 0.5 and 5 eV, a small sphere of it in water absorbs with its most prominent peak at 2.11 eV, where its cross-section for each volume is 31 μm² per μm³ and ε is −1.5 + 6.6i for the polarisation that absorbs most. The sphere's plasmon needs ε₁ near −3.5 and a small ε₂.", "From 5.79 eV to 5.93 eV, ε₁ is negative for one polarisation and positive for another. But to count as hyperbolic it has to be larger in size than ε₂ in both, and no such range is 0.05 eV wide. Within that stretch it comes nearest at 5.89 eV, where ε is 0.01 + 13i along a, 0.51 + 13i along b and −0.36 + 12i along c."]}, "run_times": {"this_property": ["r²SCAN single point with independent-particle optics (6 atoms, 486 k-points, 105 bands, k·p interpolation between the k-points): 1.8 min on 4 vCPUs (AMD EPYC)."]}}